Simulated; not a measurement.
{"formula": "Ac2WN4", "space_group": "C2/m", "property": "effective masses", "method": {"name": "r²SCAN without spin–orbit coupling or phonons, as the bare bands' conductivity masses, averaged over each edge's carriers at 300 K", "program": "The DFT code and BoltzTraP2 26.3.1", "known_error": "In our tests against HSE06 with spin–orbit coupling, r²SCAN's mean masses were 8% off for the electrons of 12 semiconductors and 13% off for the holes of nine, which were mostly too light."}, "notes": ["A carrier's mass is the harmonic mean over directions.", "The distance to the next band is the least at one k-point, among the states within 0.1 eV of the edge.", "Coordinates of k are in the reciprocal axes of the conventional cell.", "The remaining notes are on the crystal's structure and ground state.", "The gap in r²SCAN is typically 20 to 30% too narrow, by our tests."], "structure": {"cell": {"a": 12.473, "b": 5.89, "c": 7.482, "beta": 117.83}, "sites": [["Ac", "4i", 0.0289, 0, 0.2534], ["Ac", "4i", 0.338, 0, 0.2345], ["W", "4i", 0.3189, 0, 0.7692], ["N", "4i", 0.1473, 0, 0.6353], ["N", "4i", 0.4064, 0, 0.6213], ["N", "8j", 0.1402, 0.2458, 0.067]], "relaxed_in": "r²SCAN", "starting_structure": "a calculated one from the Alexandria database"}, "values": {"electron_mass_mₑ": 0.47, "electron_masses_by_direction_mₑ": {"at 10° from a": 0.32, "along b": 0.44, "at 10° from the normal to the ab plane": 1.0}, "electron_density_of_states_mass_mₑ": 0.5, "effective_density_of_conduction_states_at_300_K_per_cm3": 8.9e+18, "conduction_bottom_at": "Γ", "distance_to_the_next_conduction_band_eV": 0.79, "hole_mass_mₑ": 1.6, "hole_masses_by_direction_mₑ": {"at 20° from c": 1.3, "at 20° from the normal to the bc plane": 1.7, "along b": 2.2}, "hole_density_of_states_mass_mₑ": 2.5, "effective_density_of_valence_states_at_300_K_per_cm3": 9.9e+19, "valence_top_at": "near k = (0.75, 0, −0.22)", "distance_to_the_next_valence_band_eV": 0.02}, "ground_state": {"method": "r²SCAN", "program": "dft", "energy_above_hull_meV_per_atom": 22, "magnetic_order": "none"}, "notes_on_the_results": {"notes": ["The remaining notes are on the crystal's structure and ground state.", "The crystal lies 22 meV per atom above another structure of this formula, one built by analogy with a form of Ac₂CrN₄, in space group P2_1/c."]}, "run_times": {"this_property": ["r²SCAN single point with band energies, 5 runs (14 atoms, 36 k-points): from 17 s (bands at 299 k-points) to 24 s (bands at 320 k-points) on 16 vCPUs, summing to 1.7 min.", "r²SCAN single point with band energies (14 atoms, 36 k-points, bands at 1 k-point): 17 s on 4 vCPUs (Intel Xeon).", "BoltzTraP2, band interpolation and Boltzmann transport (14 atoms, 5 bands, 584 irreducible k-points): 9 s on 4 vCPUs (AMD EPYC).", "Together these used 28 vCPU-minutes."]}}